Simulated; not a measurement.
{"formula": "Ti4CoBi2", "space_group": "I4/mcm", "property": "surface energy and work function", "of": {"face": "(1 0 1)", "termination": "Ti, with Bi at 0.97 Å beneath it as cut"}, "method": {"name": "r²SCAN on a slab", "program": "dft"}, "notes": ["The cut isn't flat, but goes round some atoms.", "The cut breaks 19.5 Ti–Ti (2.94 to 3.39 Å), 16.3 Ti–Bi (2.98 to 3.07 Å), 6.5 Ti–Co (2.52 Å) and 1.6 Co–Co (2.43 Å) bonds per nm², for the two new faces together.", "The slab is bare and stoichiometric. A learned potential (PET-OMat) chose its cut and starting positions, from which r²SCAN relaxed it.", "The values leave out spin–orbit coupling."], "caution": "Some of these results are doubtful; see the notes after them.", "values": {"surface_energy_J_per_m2": null, "work_function_eV": null}, "structure": {"cell": {"a": 10.568, "c": 4.858}, "sites": [["Ti", "16k", 0.0809, 0.1926, 0], ["Co", "4a", 0, 0, 0.25], ["Bi", "8h", 0.1411, 0.6411, 0]], "relaxed_in": "r²SCAN", "starting_structure": "a calculated one from the Materials Project", "slab": {"atoms": 84, "thickness_A": 13.2, "surface_cell": {"a": 7.85, "b": 15.72, "gamma": 84.5}}}, "ground_state": {"method": "r²SCAN", "program": "dft", "energy_above_hull_meV_per_atom": 0, "magnetic_order": "antiferromagnetic", "kind_of_order_is_decided_in_this_method": false}, "notes_on_the_results": {"notes": ["The slab, or the cell that it's set against, may not have kept the crystal's state of spins and orbitals. So its figures are unreliable, and none is given as a value.", "The remaining notes are on the crystal's structure and ground state.", "The magnetic order is undecided, since the lowest states are too close to rank with confidence. DFT often gives a metal weak moments that the real one lacks, so this one's may not be real.", "In its magnetic order, a distortion shifts atoms by up to 0.01 Å, which is averaged out in the structure that is given."], "on_the_method": {"known_error": "None applies, since it gives no value."}}, "run_times": {"this_property": ["The learned potential PET-OMat, first guess at the structure, which DFT may not use (28 atoms): 8 s on 4 vCPUs (AMD EPYC).", "The learned potential PET-OMat, screening and relaxations of candidate slabs, 3 runs (at most 96 atoms): from 71 s (1 face) to 2.5 min (5 faces) on 16 vCPUs (AMD EPYC), summing to 5.6 min.", "r²SCAN relaxation in a fixed cell, 4 runs (spin-polarised, cell with vacuum): from 3.6 min (28 atoms, 64 k-points, 5 steps) to 27 min (84 atoms, 15 k-points, 12 steps) on 16 vCPUs, summing to 48 min.", "r²SCAN single point (28 atoms, 84 k-points, spin-polarised, cell with vacuum): 13 min on 4 vCPUs (Intel Xeon 6975P-C).", "r²SCAN single point, 2 runs (28 atoms, spin-polarised): 7 s (420 k-points) and 9 s (84 k-points, cell with vacuum) on one H100 GPU.", "r²SCAN single point, 4 runs (spin-polarised): from 3.9 min (28 atoms, 420 k-points) to 7.4 min (56 atoms, 36 k-points, cell with vacuum) on 16 vCPUs (Intel Xeon), summing to 23 min.", "Together these used 21 vCPU-hours and 16 s of an H100.", "These runs were for 4 cuts of its faces together."]}}